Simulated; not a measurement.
{"formula": "Sr2V(PO4)3", "space_group": "C2/c", "property": "spin–orbit splittings at the band edges", "method": {"name": "r²SCAN with spin–orbit coupling", "program": "dft", "known_error": "In our tests on 11 semiconductors with no atom heavier than tellurium, r²SCAN's split-off energies were typically 5% under the measured ones (in Carrier and Wei, arXiv:cond-mat/0403409), while its gaps are usually too narrow, and its spin splittings have had only one test against measurement (Sakano et al., arXiv:1205.3005)."}, "notes": ["The bands, and so the gap, were made self-consistent with spin–orbit coupling, with no atom moved.", "The crystal has an inversion, which with time reversal keeps every level twofold, so no band's spins are split.", "Coordinates of k are in the reciprocal axes of the conventional cell.", "The remaining notes are on the crystal's structure and ground state.", "The gap in r²SCAN is typically 20 to 30% too narrow, by our tests."], "structure": {"cell": {"a": 10.879, "b": 12.17, "c": 8.994, "beta": 127.13}, "sites": [["Sr", "8f", 0.1422, 0.2957, 0.1768], ["V", "4a", 0, 0, 0], ["P", "4e", 0, 0.7984, 0.25], ["P", "8f", 0.2413, 0.4401, 0.554], ["O", "8f", 0.0296, 0.1206, 0.9061], ["O", "8f", 0.1186, 0.0763, 0.2323], ["O", "8f", 0.1395, 0.2656, 0.8113], ["O", "8f", 0.143, 0.3364, 0.4808], ["O", "8f", 0.1622, 0.4548, 0.0303], ["O", "8f", 0.1801, 0.0626, 0.549]], "relaxed_in": "r²SCAN", "starting_structure": "a calculated one from the Alexandria database"}, "values": {"r²SCAN_gap_without_the_coupling_eV": 1.24, "r²SCAN_gap_with_the_coupling_eV": 1.24, "valence_top_at": "near k = (0.67, 0, −0.42)", "conduction_bottom_at": "Γ", "valence_spin_splitting_meV": 0, "valence_spin_splitting_coefficient_α_eV_Å": 0, "conduction_spin_splitting_meV": 0, "conduction_spin_splitting_coefficient_α_eV_Å": 0}, "ground_state": {"method": "r²SCAN", "program": "dft", "energy_above_hull_meV_per_atom": 100, "magnetic_order": "none"}, "notes_on_the_results": {"notes": ["Without the coupling, the conduction edge at Γ has three levels within 156 meV. With it, the second pair of levels there lies 82 meV higher than the first, and the third 158 meV higher. The closest fit to one threefold level has a split-off energy of 26 meV. That doesn't count as a value, since unrelated levels can fit so small an energy by chance.", "Without the coupling, the valence edge isn't a threefold level that lies clear of the other bands, so it gets no split-off energy."]}, "run_times": {"this_property": ["r²SCAN+SOC single point with band energies (36 atoms, 3×3×3 k-mesh, with a search for the band edges over many further k-points): 25 s on 16 vCPUs (AMD EPYC)."]}}